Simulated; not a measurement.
{"formula": "CuAuS4", "space_group": "P2/c", "property": "elastic stiffness", "method": {"name": "r²SCAN, from the stresses under strains of about 1% with the atoms relaxed, at 0 K", "program": "dft", "known_error": "In our tests of r²SCAN on semiconductors and insulators without moments, the bulk modulus was typically 6% from the measured one (167 crystals), and the shear modulus 4%, mostly too high (57). The strained cells have tetrahedra with Blöchl's correction."}, "notes": ["The constants are the independent ones, in Voigt's notation, with x along a and y in the plane of a and b.", "The first three moduli are a polycrystal's, as Hill's means of Reuss's and Voigt's bounds, and they give the sound speeds and the Debye temperature. The hydrostatic bulk modulus is a single crystal's, in the limit of zero pressure. The minimum conductivity is Cahill's estimate of what vibrations alone would carry in the same solid fully disordered, at high temperature, and isn't the crystal's.", "An elastically stable crystal can still have unstable vibrations.", "The values leave out spin–orbit coupling.", "The remaining notes are on the crystal's structure and ground state.", "r²SCAN puts Cu's and Ag's filled d levels too high, so such a compound's gap is typically 0.6 to 1.1 eV too narrow, and can close."], "structure": {"cell": {"a": 7.634, "b": 4.256, "c": 8.41, "beta": 123.22}, "sites": [["Cu", "2e", 0, 0.0489, 0.25], ["Au", "2b", 0.5, 0.5, 0], ["S", "4g", 0.1952, 0.3904, 0.1919], ["S", "4g", 0.2803, 0.1353, 0.0341]], "relaxed_in": "r²SCAN", "starting_structure": "a calculated one from the Alexandria database"}, "values": {"bulk_modulus_GPa": 53.7, "shear_modulus_GPa": 30.8, "young_modulus_GPa": 77.5, "poisson_ratio": 0.26, "elastically_stable": true, "elastic_constants_GPa": {"C11": 121, "C12": 41.0, "C13": 40.1, "C22": 47.0, "C23": 40.3, "C33": 140, "C44": 31.5, "C55": 45.3, "C66": 35.0, "C15": -6.2, "C25": -2.3, "C35": 13.3, "C46": -1.6}, "density_g_per_cm3": 5.65, "hydrostatic_bulk_modulus_GPa": 46.2, "bulk_modulus_bounds_GPa": [46.2, 61.2], "shear_modulus_bounds_GPa": [26.8, 34.8], "universal_anisotropy_index": 1.8, "bulk_over_shear_modulus": 1.74, "young_moduli_along_x_y_z_GPa": [84.0, 27.2, 99.9], "linear_compressibilities_along_x_y_z_per_TPa": [1.48, 19.0, 1.16], "longitudinal_sound_speed_km_per_s": 4.09, "transverse_sound_speed_km_per_s": 2.33, "mean_sound_speed_km_per_s": 2.59, "debye_temperature_K": 289, "minimum_lattice_thermal_conductivity_W_per_m_K": 0.68}, "ground_state": {"method": "r²SCAN", "program": "dft", "energy_above_hull_meV_per_atom": 37, "magnetic_order": "none"}, "run_times": {"this_property": ["r²SCAN relaxation in a fixed cell for the elastic constants, 8 runs (12 atoms, 1,296 k-points): from 37 s to 84 s (both of those: 4 steps) on 16 vCPUs (AMD EPYC), summing to 8.0 min."]}}